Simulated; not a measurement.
{"formula": "Fr2AgInCl6", "space_group": "Fm-3m", "property": "relaxed structure and formation energy", "method": {"name": "r²SCAN+rVV10", "program": "dft", "known_error": "On compounds with a large volume per atom in our tests, it missed measured formation enthalpies by 0.06 eV per atom and volumes by 1.7% on average."}, "notes": ["A learned potential took the relaxation's first steps, and DFT finished it. No distortion of lower symmetry was looked for, except any that an order of spins or orbitals brings, so the crystal may be unstable against one.", "The values with spin–orbit coupling rest on a further run, with no atom moved. All the others leave it out.", "The hull is built from a list of measured and predicted phases of these elements, in the same method. Most of those were relaxed by a learned potential and then loosely by DFT, which in a few left the potential's cell as it was.", "Our list of phases has no other structure of this formula, so none was compared.", "Nearly all the compounds of Fr from which the hull is built are copies of like elements' compounds, so a missing competing phase is likelier than usual.", "Francium has no stable isotope, so this crystal is radioactive.", "r²SCAN+rVV10 puts Cu's and Ag's filled d levels too high, so such a compound's gap is typically 1 to 2 eV too narrow, and can close."], "values": {"formation_energy_eV_per_atom": -1.728, "energy_above_hull_meV_per_atom": 0, "band_gap_eV": 1.55, "gap_is_direct": true, "least_direct_gap_eV": 1.55, "density_g_per_cm3": 5.08, "volume_Å3_per_atom": 28.8, "magnetic_order": "none", "formation_energy_with_spin_orbit_eV_per_atom": -1.726, "band_gap_with_spin_orbit_eV": 1.53, "least_direct_gap_with_spin_orbit_eV": 1.53, "dimensions_of_bonding": 3, "is_polar": false, "nearest_neighbours_Å": {"In–Cl": 2.53, "Ag–Cl": 2.71, "Fr–Cl": 3.71}, "neighbours": {"Fr": "12 Cl at 3.71 Å [FrCl₁₂ cuboctahedron]", "Ag": "6 Cl at 2.71 Å [AgCl₆ octahedron]", "In": "6 Cl at 2.53 Å [InCl₆ octahedron]", "Cl": "1 In at 2.53 Å, 1 Ag at 2.71 Å (In–Cl–Ag 180°) and 4 Fr at 3.71 Å"}, "lowest_mixture_of_other_formulas": [{"formula": "Fr3In2Cl9", "space_group": "R-3c", "share_of_atoms": 0.7, "formation_energy_eV_per_atom": -1.916, "structure_is_by_analogy": true}, {"formula": "FrAgCl2", "space_group": "Cmcm", "share_of_atoms": 0.2, "formation_energy_eV_per_atom": -1.486, "structure_is_by_analogy": true}, {"formula": "AgCl", "space_group": "Fm-3m", "share_of_atoms": 0.1, "formation_energy_eV_per_atom": -0.673, "structure_is_from": "the Materials Project"}], "energy_above_that_mixture_meV_per_atom": -23}, "structure": {"cell": {"a": 10.483}, "sites": [["Fr", "8c", 0.25, 0.25, 0.25], ["Ag", "4a", 0, 0, 0], ["In", "4b", 0.5, 0.5, 0.5], ["Cl", "24e", 0.2582, 0, 0]], "relaxed_in": "r²SCAN+rVV10", "before_relaxation": {"source": "a guess, made by putting other elements into another crystal's structure, with its cell estimated from like compounds, by learned potentials and a fit to DFT's volumes", "space_group": "Fm-3m", "cell": {"a": 10.641}, "sites": [["Fr", "8c", 0.25, 0.25, 0.25], ["Ag", "4a", 0, 0, 0], ["In", "4b", 0.5, 0.5, 0.5], ["Cl", "24e", 0.2589, 0, 0]]}}, "notes_on_the_results": {"notes": ["Through its 6 Cl, Ag shares corners with 6 In. Through its 6 Cl, In shares corners with 6 Ag. That count leaves out Fr.", "The formation energy is relative to bcc Fr (a calculated form, as the solid has never been made), fcc Ag, fcc In and Cl₂ molecules.", "The relaxed crystal is itself among the listed phases, one built by analogy with a form of Cs₂AgInCl₆.", "No moments survive from a start with parallel spins.", "The band gap is direct, at Γ."]}, "run_times": {"relaxation_and_ground_state": ["The learned potential PET-MAD, first guess at the structure, which DFT may not use (10 atoms): 19 s on 4 vCPUs (Intel Xeon).", "r²SCAN+rVV10 single point, 3 runs (10 atoms): from 10 s (3×3×3 k-mesh) to 28 s (3×3×3 k-mesh, spin-polarised) on 4 vCPUs (Intel Xeon), summing to 49 s.", "r²SCAN+rVV10 relaxation (10 atoms, 3×3×3 k-mesh, 4 steps): 31 s on 4 vCPUs (Intel Xeon).", "r²SCAN+rVV10 single point with band energies, 2 runs (10 atoms, 3×3×3 k-mesh): 10 s (bands at 2 k-points) and 13 s (bands at 20 k-points) on 4 vCPUs (Intel Xeon).", "r²SCAN+rVV10+SOC single point with band energies (10 atoms, 3×3×3 k-mesh, bands at 6 k-points): 42 s on 16 vCPUs (Intel Xeon).", "Together these used 19 vCPU-minutes."]}}